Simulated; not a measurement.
{"formula": "BaSrZr2O6", "space_group": "P4/mmm", "property": "relaxed structure and formation energy", "method": {"name": "r²SCAN", "program": "dft", "known_error": "On oxides and halides in our tests, it missed measured formation enthalpies by 0.07 eV per atom and volumes by 1% on average. Its competing phases and elements may have used one too. Put on one zero, their energies agreed within 0.13 meV per atom in nine of ten, but about one magnetic run in fifty ended in another state."}, "notes": ["A learned potential took the relaxation's first steps, and DFT finished it. No distortion of lower symmetry was looked for, except any that an order of spins or orbitals brings, so the crystal may be unstable against one.", "The hull is built from a list of measured and predicted phases of these elements, in the same method. Most of those were relaxed by a learned potential and then loosely by DFT, which in a few left the potential's cell as it was.", "In our tests the cohesive energies of 22 transition metals missed by 0.4 eV per atom on average, and a compound carries its elements' errors in proportion.", "A label such as O1 counts that element's sites, in the structure's order.", "The formation energy is relative to bcc Ba, fcc Sr (ferromagnetic in r²SCAN, unlike the real metal; the moments lower that metal by about 8 meV per Sr atom), ω-Zr (lower in r²SCAN than its usual form) and O₂ molecules.", "The relaxed crystal is itself among the listed phases, one from the Materials Project.", "The gap in r²SCAN is typically 20 to 30% too narrow, by our tests."], "values": {"formation_energy_eV_per_atom": -3.569, "energy_above_hull_meV_per_atom": 25, "cohesive_energy_eV_per_atom": 6.79, "band_gap_eV": 3.81, "gap_is_direct": false, "least_direct_gap_eV": 4.09, "density_g_per_cm3": 5.74, "volume_Å3_per_atom": 14.57, "magnetic_order": "none", "dimensions_of_bonding": 3, "is_polar": false, "nearest_neighbours_Å": {"Zr–O": 2.06, "Sr–O": 2.91, "Ba–O": 2.95}, "neighbours": {"Ba": "12 O (4 at 2.95 and 8 at 2.99 Å) [BaO₁₂ cuboctahedron]", "Sr": "12 O (8 at 2.91 and 4 at 2.95 Å) [SrO₁₂ cuboctahedron]", "Zr": "6 O (1 at 2.06, 4 at 2.09 and 1 at 2.12 Å) [ZrO₆ octahedron]", "O1": "2 Zr at 2.12 Å (180° apart) and 4 Ba at 2.95 Å", "O2": "2 Zr at 2.06 Å (180° apart) and 4 Sr at 2.95 Å", "O3": "2 Zr at 2.09 Å (178° apart), 2 Sr at 2.91 Å and 2 Ba at 2.99 Å"}, "shortest_distances_of_other_pairs_Å": {"Sr–Zr": 3.6, "Ba–Zr": 3.63}, "lowest_mixture_of_other_formulas": [{"formula": "BaZrO3", "space_group": "Pm-3m", "share_of_atoms": 0.5, "formation_energy_eV_per_atom": -3.596, "structure_is_from": "the Materials Project"}, {"formula": "SrZrO3", "space_group": "Pnma", "share_of_atoms": 0.5, "formation_energy_eV_per_atom": -3.592, "structure_is_from": "the Materials Project"}], "energy_above_that_mixture_meV_per_atom": 25}, "structure": {"cell": {"a": 4.176, "c": 8.352}, "sites": [["Ba", "1a", 0, 0, 0], ["Sr", "1b", 0, 0, 0.5], ["Zr", "2h", 0.5, 0.5, 0.2534], ["O", "1c", 0.5, 0.5, 0], ["O", "1d", 0.5, 0.5, 0.5], ["O", "4i", 0, 0.5, 0.2567]], "relaxed_in": "r²SCAN", "before_relaxation": {"source": "a calculated one from the Materials Project", "space_group": "P4/mmm", "cell": {"a": 4.226, "c": 8.452}, "sites": [["Ba", "1a", 0, 0, 0], ["Sr", "1b", 0, 0, 0.5], ["Zr", "2h", 0.5, 0.5, 0.2531], ["O", "1c", 0.5, 0.5, 0], ["O", "1d", 0.5, 0.5, 0.5], ["O", "4i", 0, 0.5, 0.2556]]}}, "notes_on_the_results": {"notes": ["Through its 12 O, Ba shares faces with 4 Ba, 2 Sr and 8 Zr, and corners with 4 Ba and 8 Sr. Through its 12 O, Sr shares faces with 2 Ba, 4 Sr and 8 Zr, and corners with 8 Ba and 4 Sr. Through its 6 O, Zr shares faces with 4 Ba and 4 Sr, and corners with 6 Zr (Zr–O–Zr 178 to 180°).", "Another structure of this formula, one from the Materials Project in space group Cmmm, lies 3 meV per atom below the crystal, which counts as a tie, and has nearly the same volume.", "No moments survive from a start with parallel spins.", "The band gap is indirect, from M to Γ. The least direct gap lies at Γ."]}, "run_times": {"relaxation_and_ground_state": ["The learned potential PET-MAD, first guess at the structure, which DFT may not use (10 atoms): 16 s on 4 vCPUs (AMD EPYC).", "r²SCAN single point, 2 runs (10 atoms): 9 s (64 k-points, spin-polarised) and 9 s (294 k-points) on 4 vCPUs (AMD EPYC).", "r²SCAN relaxation (10 atoms, 64 k-points, 5 steps): 10 s on 4 vCPUs (AMD EPYC).", "r²SCAN single point with band energies, 2 runs (10 atoms, 64 k-points): 7 s (bands at 6 k-points) and 18 s (bands at 64 k-points) on 4 vCPUs (AMD EPYC).", "Together these used 4.6 vCPU-minutes."]}}